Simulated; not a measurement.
{"step": "cyclo[C(CH2CH3)(O)CCCHCH]* → CH3CH2C(C)(O)CHCHC*", "face": "Rh(211)", "about": "Part of a network of reactions for the thermal atomic layer deposition of Rh on itself. The slab was cut from the crystal at rev-vdW-DF2's lattice (a = 3.811 Å), and is 8.4 Å thick, with its lowest 50% of atoms held. It has (111) terraces three atoms wide, between (100) steps. In rev-vdW-DF2's tests of this slab with Cl, CO and an adatom, a finer k-mesh than the energies' moved an energy of adsorption by up to 0.02 eV (1.3%), a wider cell (where the site was the same) by 0.006 eV (0.4%), and more held layers by 0.03 eV (1.7%), where the percentages are of those energies' mean size. The clean slab has no moment in rev-vdW-DF2, but r²SCAN+rVV10 has a magnetic state that is 2 meV an atom lower, which isn't used.", "method": "Plane-wave PAW DFT in our DFT code. rev-vdW-DF2 made the structures and vibrations, from starts that learned potentials proposed, and r²SCAN+rVV10, optB88-vdW and RPBE are single points on those structures. optB88-vdW is close kin to rev-vdW-DF2, so their agreement shows little, and RPBE has no dispersion, so it binds large fragments too weakly. A star marks what is adsorbed. Each fragment is alone in its cell on a clean face, where a film that grows is crowded and rough. Energies are electronic, with no zero-point energy unless they say so. The slab is Rh72, with its lowest 36 atoms held, in a cell of 1.07 nm² by 25 Å, with a dipole correction. Its k-mesh is 2×2 shifted for structures and 3×3 for energies, which are extrapolated from a Gaussian smearing of 0.2 eV. Each energy had a search for lower electronic states. rev-vdW-DF2's also tested for a magnet, and the other methods have spin only where it found one. Wavenumbers are with the slab held still, so by the reduced mass the stretch of a bond to one of its atoms is too low, by up to about half where that atom is much the lighter. Reactants and products are each at their lowest found, and apart, from runs that aren't among those timed here. Atoms count as bonded within 1.22 times the sum of their covalent radii plus 0.1 Å, and hollows of different stacking aren't told apart.", "search": "The learned potential PET-MAD began 18 scans and 40 guesses with the bonds half made, and refined the lowest, which it also tried at 24 other places. Another learned potential climbed from 32 copies of the lowest tops. DFT tried 2 of the lowest paths, and a lower one may exist. Moves between sites and conformers are taken to be faster than the step. One calculator jumped between all these structures, which is the likely cause of any warning on its trajectory's energy.", "known_errors": ["Against 15 barriers of small molecules on Ru, Rh, Ir and NiAl, derived from measurements (three are those of functionals that match molecular beams, one of them RPBE), the mean absolute error was 0.41 eV (46% of the mean size) in rev-vdW-DF2, 0.50 (55%) in r²SCAN+rVV10, 0.35 (39%) in optB88-vdW and 0.16 (18%) in RPBE. On average rev-vdW-DF2 put the 7 from the gas 0.56 eV (77%) too low, the 5 splittings on the surface 0.29 eV (31%) too low and the 3 recombinations 0.28 eV (22%) too high. In rev-vdW-DF2, 29 differences between them of over 0.2 eV (0.87 on average) were 58% off, and 86% had the right sign. So rev-vdW-DF2 missed our pass mark (0.2 eV and 25%, with differences under 50% off and 85% right in sign). RPBE met it. Trends between faces are barely tested. No measured case had a halogen, a precursor or a large ligand, or was on Mo or a silicide.", "A random 162 steps were searched again on PET-MAD alone, about three times as hard and from another seed. In rev-vdW-DF2 its top was over 0.1 eV lower (about 14% of a typical barrier) in 24, and that much higher in 11. Only 10 of the lower ones were converged saddles that lead to the products, and those were at most 0.5 eV lower.", "As a test of the program alone, VASP made r²SCAN+rVV10 single points on the same structures for 1099 steps of smaller fragments without spin. Its barriers differed from our DFT code's by a mean 0.004 eV (0.6% of their mean size), and by at most 0.03."], "outcome": "The top is a saddle that was converged on DFT's forces, with a negative curvature along its mode. DFT relaxations from its two sides gave the structures before and after it. Those could stop at 0.05 eV/Å, so either may be a shelf and no true minimum.", "top_above_the_reactants_eV": {"rev-vdW-DF2": 0.52, "r²SCAN+rVV10": 0.49, "optB88-vdW": 0.63, "RPBE": 0.6, "range": "0.14 eV, 25% of their mean size (0.14 eV without RPBE)"}, "reaction_energy_eV": {"rev-vdW-DF2": -0.58, "r²SCAN+rVV10": -0.67, "optB88-vdW": -0.57, "RPBE": -0.55, "range": "0.12 eV, 20% of their mean size (0.10 eV without RPBE)", "signs": "agree"}, "rates": {"about": "By transition-state theory, at kT/h over the highest in free energy of the top and the two sides, with no tunnelling, diffusion or count of equivalent paths. Where two fragments meet, a constant is per site, and is to be multiplied by both coverages. The adsorbate's atoms vibrate harmonically on a rigid slab, with imaginary modes and those under 50 cm⁻¹ raised to that, which understates the entropy of what is loosely bound.", "°C": [200, 300, 400], "forward": {"rev-vdW-DF2_zero_point_change_to_the_top_eV": -0.08, "rev-vdW-DF2_prefactor_over_the_top_at_300_°C_per_s": "6.4e+12", "log10_rate_constant_per_s": {"rev-vdW-DF2": [8.0, 8.9, 9.6], "r²SCAN+rVV10": [8.3, 9.1, 9.7], "optB88-vdW": [6.8, 7.9, 8.7], "RPBE": [7.1, 8.2, 8.9], "range": [1.5, 1.2, 1.0], "range_without_RPBE": [1.5, 1.2, 1.0]}}, "backward": {"rev-vdW-DF2_zero_point_change_to_the_top_eV": -0.05, "rev-vdW-DF2_prefactor_over_the_top_at_300_°C_per_s": "4.7e+12", "log10_rate_constant_per_s": {"rev-vdW-DF2": [1.5, 3.5, 4.9], "r²SCAN+rVV10": [0.8, 2.9, 4.4], "optB88-vdW": [0.5, 2.6, 4.1], "RPBE": [0.9, 3.0, 4.4], "range": [1.0, 0.9, 0.8], "range_without_RPBE": [1.0, 0.9, 0.8]}}}, "in_rev-vdW-DF2": {"apart": {"cyclo[C(CH2CH3)(O)CCCHCH]*": "O to 1 Rh; C to 2 Rh (×2); C to 1 Rh (×2)", "CH3CH2C(C)(O)CHCHC*": "C to 4 Rh; C to 3 Rh; O to 2 Rh"}, "along_the_path": {"before": {"eV_against_the_top_on_the_structures_mesh": -0.51, "parting_C10–C11_Å": 1.42, "bonded": "O to 2 Rh; C to 2 Rh (×2); C to 1 Rh (×2)"}, "top": {"eV_against_the_top_on_the_structures_mesh": 0.0, "parting_C10–C11_Å": 1.83, "bonded": "O to 2 Rh; C to 3 Rh (×2); C to 2 Rh; C to 1 Rh"}, "after": {"eV_against_the_top_on_the_structures_mesh": -0.14, "parting_C10–C11_Å": 2.25, "bonded": "O to 2 Rh; C to 3 Rh (×2); C to 2 Rh; C to 1 Rh"}}, "at_the_top": {"bonds_to_the_slab_Å": {"O9–Rh(s)": [2.1, 2.18], "C10–Rh(s)": [1.96, 2.01, 2.16], "C11–Rh(s)": [2.01, 2.05, 2.1], "C12–Rh(s)": [2.3, 2.4], "C14–Rh(s)": [2.08]}, "own_bonds_Å": {"C1–C5": 1.53, "C5–C8": 1.54, "C8–O9": 1.46, "C8–C10": 1.54, "C10–C11": 1.83, "C11–C12": 1.47, "C8–C14": 1.53, "C12–C14": 1.45}, "bader_charge_e": -1.04, "bader_charges_e": {"C1": 0.02, "C5": 0.05, "C8": 0.48, "O9": -0.9, "C10": -0.3, "C11": -0.29, "C12": -0.13, "C14": -0.09}, "work_function_eV": {"clean": 5.15, "with_it": 4.57}, "d_band_centre_of_the_bonded_atoms_when_clean_eV": -1.77, "largest_move_of_a_slab_atom_Å": 0.32, "wavenumbers_cm-1": "128i 89 102 156 194 216 235 278 307 349 395 447 458 495 516 587 605 646 734 765 817 839 892 931 953 1017 1040 1049 1093 1135 1242 1252 1270 1291 1361 1416 1443 1448 2890 2924 2936 2963 3000 3014 3024", "structure_Å": "C1 0.00 0.00 3.32; H2 0.11 0.66 4.18; H3 0.07 -1.04 3.68; H4 0.85 0.18 2.64; C5 -1.33 0.27 2.61; H6 -1.39 1.32 2.28; H7 -2.18 0.10 3.30; C8 -1.57 -0.60 1.37; O9 -2.85 -0.16 0.81; C10 -0.50 -0.40 0.28; C11 0.32 -2.03 0.14; C12 -0.38 -2.76 1.20; H13 0.18 -3.46 1.85; C14 -1.57 -2.09 1.69; H15 -2.01 -2.40 2.64; Rh(s) -2.94 0.38 -1.30; Rh(s) -4.34 -1.42 0.05; Rh(s) -0.92 -1.38 -1.43; Rh(s) -0.50 1.29 -0.70; Rh(s) 1.55 -0.48 -0.40; Rh(s) 1.24 -3.06 -1.33; Rh(s) -0.19 -4.86 0.04; Rh(s) -2.34 -3.17 0.07"}}, "run_times": ["a search for a fragment's poses with the learned potential PET-MAD (87 atoms): 1,468 s on 16 vCPUs (Intel Xeon).", "a search for a step's saddles with the learned potential PET-MAD (87 atoms): 1,204 s on 16 vCPUs (Intel Xeon).", "rev-vdW-DF2 search for a saddle and its ends in our DFT code, with the learned potential PET-MAD choosing the steps (87 atoms): 480 s on 16 vCPUs (AMD EPYC).", "rev-vdW-DF2 relaxation of a slab in our DFT code (72 atoms): 34 s on 16 vCPUs (AMD EPYC).", "rev-vdW-DF2 single point on a slab in our DFT code, with a search for lower electronic states, 3 runs (72 to 87 atoms): 25 to 640 s each on 16 vCPUs (AMD EPYC, Intel Xeon).", "r²SCAN+rVV10 single point on a slab in our DFT code, with a search for lower electronic states, 2 runs (72 to 87 atoms): 122 to 431 s each on 16 vCPUs (AMD EPYC, Intel Xeon).", "optB88-vdW single point on a slab in our DFT code, with a search for lower electronic states, 2 runs (72 to 87 atoms): 38 to 119 s each on 16 vCPUs (AMD EPYC, Intel Xeon).", "RPBE single point on a slab in our DFT code, with a search for lower electronic states, 2 runs (72 to 87 atoms): 29 to 163 s each on 16 vCPUs (AMD EPYC, Intel Xeon).", "searches for saddles and their ends with a learned potential, and not DFT (87 atoms): 29 s on one shared H100.", "rev-vdW-DF2 force constants of an adsorbate by finite differences in our DFT code, 3 runs (87 atoms): 600 to 1,383 s each on 16 vCPUs (AMD EPYC, Intel Xeon)."]}